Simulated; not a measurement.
{"molecule": "PtHMe3", "what": "How hydridotrimethylplatinum ionises, takes up an electron and breaks into ions, in the gas", "formula": "C3H10Pt", "ligands": {"Me": "methyl"}, "about": "Each species is calculated as one molecule in vacuum, in its lowest form found. Molecules are chosen to fill series, and some have never been made.", "series": ["The ions of MHMe3, in the gas", "The ions of PtMe3X, in the gas", "Ions by the loss of H from MHMe3, in the gas", "Ions by the loss of X from PtMe3X, in the gas", "Ions by the loss of Me from MHMe3, in the gas", "Ions by the loss of Me from PtMe3X, in the gas"], "method": {"program": "PySCF 2.15.1, with density fitting. Our own code converges most of its orbitals, by direct minimisation, moves the atoms, and does some of its sums in a faster order.", "structures": "Relaxed in ωB97X-D3(BJ) and def2-TZVP (def2-SVP on C and H past 12 atoms), with core potentials beyond Kr, and with diffuse s and p functions for an anion. Differences of its forces gave the harmonic vibrations. Hirshfeld's charges and spins rest on spherical, spin-restricted Hartree–Fock atoms in their ground configurations, with fractional fillings.", "search": "A neutral's shapes, conformers and spins were searched with the learned potential OrbMol-v2, and then with DFT. Each ion was relaxed in its likely spins, first in def2-SVP, from the neutral's structure, from forms that the potential proposed and, with up to 8 atoms, from stretched and bent ones. It's the lowest form that any start reached, even if its bonds changed. Other isomers weren't searched for, and may lie lower.", "energies": "Differences of single points on those structures, with all electrons and scalar relativity (X2C), in x2c-TZVPPall with diffuse s, p and d functions (on H, x2c-TZVPall with a diffuse s). Each electronic state is the lowest found in ωB97X-D3(BJ), and the other methods start from it. Open shells are unrestricted, and so is a singlet where that was found to lower it. The main method is ωB97M-V, whose VV10 term is added after convergence, and B2GP-PLYP is a double hybrid. Each species has the spin that is lowest in ωB97M-V, unless all three other functionals put another lower. PBE0, and r²SCAN more so, tend to spread a hole or an extra electron too widely, which makes such ions too stable. An anion counts only if it holds its electron, in ωB97M-V and at its own structure, since the energy of one that doesn't depends on the basis.", "CCSD(T)": "On BHandHLYP's determinant of the same state, in x2c-QZVPPall with diffuse s to f functions (on H, x2c-TZVPPall with diffuse s and p). The empty orbitals are cut to the natural ones with fillings over about 10⁻⁴, and MP2 adds the rest. The valence is correlated, with the outer core of groups 1 to 12 and the filled d shell of groups 13 and 14. It isn't extrapolated to a complete basis.", "shared_terms": "Every method's value includes the same spin–orbit shift, from two-component X2C with Boettger's screening, in a split-valence basis, with 30% exact and 70% non-collinear Slater exchange, whose spin part is scaled where a transition metal's spin would otherwise change. In tests that scaling itself lowered a state by up to 0.14 eV (2% of an ionisation energy), and which states had it isn't recorded. The shift can also miss much of a degenerate level's lowering, which matters most in small radicals of heavy metals. Adiabatic values and thresholds are for 0 K, with the same unscaled zero-point energies. Vertical ones have none. An affinity is positive where the anion lies below the neutral.", "neutrals_whose_search_was_refined_in_PBE0-D3(BJ)_in_dft": ["PtHMe3", "PtMe3", "CH3"]}, "checks_against_measurements": ["On 24 measured vertical ionisation energies of transition metals' compounds (d⁰ and d¹⁰ halides and oxides, metallocenes and two carbonyls), ωB97M-V is off by a mean of 0.22 eV (2.3%), which passes the limit of 5% that was set beforehand, as do its trends. It had no case like this one, so this counts as unchecked.", "On 23 measured adiabatic ionisation energies of transition metals' compounds (small oxides, carbonyls, Cp compounds and three monofluorides), ωB97M-V is off by a mean of 0.22 eV (2.9%), which passes the limit of 5% that was set beforehand, as do its trends. It had no case like this one, so this counts as unchecked.", "On 36 measured adiabatic electron affinities of transition metals' compounds (mostly oxides and carbonyls, with only two halides), ωB97M-V is off by a mean of 0.20 eV (9.8%), which passes the limit of 12% that was set beforehand, as do its trends. It had no case like this one, so this counts as unchecked.", "On 14 measured vertical detachment energies (two thirds of them of metal halides' closed-shell anions), ωB97M-V is off by a mean of 0.13 eV (2.7%), but that is too few to judge. It gave no value for 1 more. Its mean signed error is -2.0%, and its largest is 0.22 eV. Its differences between related molecules are 17% off, and 5 of the 5 that are clearly not zero have the right sign. The other methods' mean errors are PBE0-D3(BJ) 11.1% on 14, r²SCAN-D4 15.0% on 14, B2GP-PLYP-D3(BJ) 5.4% on 14, CCSD(T) 1.2% on 14.", "On 16 measured thresholds of dissociative ionisation (of halomethanes, three hydrides and three carbonyls), ωB97M-V is off by a mean of 0.25 eV (2.1%), which passes the limit of 3% that was set beforehand, as do its trends. It had no case like this one, so this counts as unchecked.", "Vertical affinities and the other thresholds have no check of their own."], "check_of_the_search": "120 of these molecules, of up to 25 atoms, were drawn at random and calculated again from other starts, with twice the search. Of 63 main-group ones, 59 kept their ionisation energies and adiabatic affinity within 0.05 eV (about 0.5% of an ionisation energy), and in 1 a value changed by over 0.2 eV or only one search found the ion. Of 57 with a transition metal, 54 kept their ionisation energies and adiabatic affinity within 0.05 eV (about 0.5% of an ionisation energy), and in none a value changed by over 0.2 eV or only one search found the ion.", "check_in_a_second_code": "Psi4 1.11 repeated ωB97M-V's single points for 56 small molecules drawn at random, from its own first guess and with no search for the electronic state. Of 99 adiabatic ionisation energies and affinities, 88 agree within 0.02 eV (about 0.2% of an ionisation energy, or 1% of an affinity), and 9 differ by over 0.1 eV. In 8 of those Psi4's total energies are the higher, as they would be if it stopped in a higher state. The median difference is 0.3 meV. ", "ionisation": {"vertical_ionisation_energy": {"eV": {"ωB97M-V": 8.45, "PBE0-D3(BJ)": 8.24, "r²SCAN-D4": 8.14, "B2GP-PLYP-D3(BJ)": 8.31, "CCSD(T)": 8.41}, "agreement": "They agree on its sign, and span 0.31 eV (4% of ωB97M-V's).", "of_which_eV": {"spin–orbit": 0.05}}, "adiabatic_ionisation_energy": {"eV": {"ωB97M-V": 7.77, "PBE0-D3(BJ)": 7.62, "r²SCAN-D4": 7.49, "B2GP-PLYP-D3(BJ)": 7.73, "CCSD(T)": 7.84}, "agreement": "They agree on its sign, and span 0.35 eV (5% of ωB97M-V's).", "of_which_eV": {"zero-point": -0.06, "spin–orbit": 0.05}}, "the_ion's_relaxation_from_the_neutral's_structure_in_ωB97M-V_eV": -0.63, "the_orbital_that_is_emptied_in_ωB97M-V": {"percent_on": {"C 2p": 48, "H 1s": 39, "C 2s": 4}, "rms_radius_Å": 2.0, "without_that_electron_it_is_a": "doublet"}}, "attachment": {"vertical_electron_affinity": {"eV": {"ωB97M-V": 0.58, "PBE0-D3(BJ)": 0.52, "r²SCAN-D4": 0.47, "B2GP-PLYP-D3(BJ)": 0.44, "CCSD(T)": 0.48}, "agreement": "They agree on its sign, and span 0.14 eV (24% of ωB97M-V's).", "of_which_eV": {"spin–orbit": 0.01}}, "adiabatic_electron_affinity": {"eV": {"ωB97M-V": 1.62, "PBE0-D3(BJ)": 1.5, "r²SCAN-D4": 1.5, "B2GP-PLYP-D3(BJ)": 1.41, "CCSD(T)": 1.54}, "agreement": "They agree on its sign, and span 0.21 eV (13% of ωB97M-V's).", "of_which_eV": {"zero-point": 0.12, "spin–orbit": -0.01}}, "anion's_vertical_detachment_energy": {"eV": {"ωB97M-V": 2.56, "PBE0-D3(BJ)": 2.47, "r²SCAN-D4": 2.41, "B2GP-PLYP-D3(BJ)": 2.4, "CCSD(T)": 2.41}, "agreement": "They agree on its sign, and span 0.16 eV (6% of ωB97M-V's).", "of_which_eV": {"spin–orbit": -0.11}}, "the_ion's_relaxation_from_the_neutral's_structure_in_ωB97M-V_eV": -0.94, "the_extra_electron's_orbital_in_the_relaxed_anion_in_ωB97M-V": {"percent_on": {"Pt 5d": 41, "C 2p": 26, "H 1s": 24, "beyond the free atoms' filled and partly filled shells": 5}, "rms_radius_Å": 1.8, "without_that_electron_it_is_a": "singlet"}}, "breaking": {"a_threshold_is": "The least energy that an electron has to bring, for two parts at rest in their lowest forms. An ion can appear later than that, since no barrier or rate of breaking is calculated, and attachment happens only at the molecule's resonances, which aren't calculated either. A negative threshold means that the step gives out energy. To break a bond into neutrals or an ion pair, an electron usually has to excite the molecule first, which can take several eV more than the energy given. Only the breaks that are listed were calculated, and another, such as one within a ligand or the loss of H2 or HX, may need less.", "breaks": [{"parts": [{"species": "PtMe3", "name": "trimethylplatinum", "spins": {"PtMe3": "doublet", "PtMe3⁺": "singlet", "PtMe3⁻": "singlet"}, "in_ωB97M-V_eV": {"adiabatic ionisation energy": 6.58, "adiabatic electron affinity": 2.0}}, {"species": "H", "name": "hydrogen atom", "spins": {"H": "doublet", "H⁺": "singlet", "H⁻": "singlet"}, "in_ωB97M-V_eV": {"adiabatic ionisation energy": 13.45, "adiabatic electron affinity": 0.76}}], "thresholds": [{"bond dissociation energy at 0 K": "PtHMe3 → PtMe3 + H", "eV": {"ωB97M-V": 2.32, "PBE0-D3(BJ)": 2.24, "r²SCAN-D4": 2.29, "B2GP-PLYP-D3(BJ)": 2.31, "CCSD(T)": 2.4}, "agreement": "They agree on its sign, and span 0.16 eV (7% of ωB97M-V's).", "of_which_eV": {"zero-point": -0.26, "spin–orbit": 0.01}}, {"dissociative ionisation": "e⁻ + PtHMe3 → PtMe3⁺ + H + 2 e⁻", "eV": {"ωB97M-V": 8.9, "PBE0-D3(BJ)": 8.75, "r²SCAN-D4": 8.8, "B2GP-PLYP-D3(BJ)": 8.72, "CCSD(T)": 8.89}, "agreement": "They agree on its sign, and span 0.18 eV (2% of ωB97M-V's).", "of_which_eV": {"zero-point": -0.18, "spin–orbit": 0.02}, "dissociation_energy_of_PtHMe3⁺_into_these_in_ωB97M-V_eV": 1.13}, {"dissociative ionisation": "e⁻ + PtHMe3 → PtMe3 + H⁺ + 2 e⁻", "eV": {"ωB97M-V": 15.77, "PBE0-D3(BJ)": 15.88, "r²SCAN-D4": 15.9, "B2GP-PLYP-D3(BJ)": 15.89, "CCSD(T)": 16.0}, "agreement": "They agree on its sign, and span 0.23 eV (1% of ωB97M-V's).", "of_which_eV": {"zero-point": -0.26, "spin–orbit": 0.01}, "dissociation_energy_of_PtHMe3⁺_into_these_in_ωB97M-V_eV": 8.0}, {"dissociative attachment": "e⁻ + PtHMe3 → PtMe3⁻ + H", "eV": {"ωB97M-V": 0.32, "PBE0-D3(BJ)": 0.39, "r²SCAN-D4": 0.54, "B2GP-PLYP-D3(BJ)": 0.34, "CCSD(T)": 0.3}, "agreement": "They agree on its sign, and span 0.24 eV (75% of ωB97M-V's).", "of_which_eV": {"zero-point": -0.33, "spin–orbit": 0.04}, "dissociation_energy_of_PtHMe3⁻_into_these_in_ωB97M-V_eV": 1.94}, {"dissociative attachment": "e⁻ + PtHMe3 → PtMe3 + H⁻", "eV": {"ωB97M-V": 1.56, "PBE0-D3(BJ)": 1.66, "r²SCAN-D4": 1.61, "B2GP-PLYP-D3(BJ)": 1.8, "CCSD(T)": 1.68}, "agreement": "They agree on its sign, and span 0.24 eV (15% of ωB97M-V's).", "of_which_eV": {"zero-point": -0.26, "spin–orbit": 0.01}, "dissociation_energy_of_PtHMe3⁻_into_these_in_ωB97M-V_eV": 3.18}, {"ion pair": "e⁻ + PtHMe3 → PtMe3⁺ + H⁻ + e⁻", "eV": {"ωB97M-V": 8.14, "PBE0-D3(BJ)": 8.16, "r²SCAN-D4": 8.12, "B2GP-PLYP-D3(BJ)": 8.21, "CCSD(T)": 8.17}, "agreement": "They agree on its sign, and span 0.09 eV (1% of ωB97M-V's).", "of_which_eV": {"zero-point": -0.18, "spin–orbit": 0.02}}]}, {"parts": [{"species": "PtHMe2", "name": "hydridodimethylplatinum", "spins": {"PtHMe2": "doublet", "PtHMe2⁺": "singlet", "PtHMe2⁻": "singlet"}, "in_ωB97M-V_eV": {"adiabatic ionisation energy": 6.94, "adiabatic electron affinity": 2.07}}, {"species": "CH3", "name": "methyl radical", "spins": {"CH3": "doublet", "CH3⁺": "singlet", "CH3⁻": "singlet"}, "in_ωB97M-V_eV": {"adiabatic ionisation energy": 9.74, "adiabatic electron affinity": 0.05}}], "thresholds": [{"bond dissociation energy at 0 K": "PtHMe3 → PtHMe2 + CH3", "eV": {"ωB97M-V": 1.78, "PBE0-D3(BJ)": 1.77, "r²SCAN-D4": 1.67, "B2GP-PLYP-D3(BJ)": 1.87, "CCSD(T)": 1.88}, "agreement": "They agree on its sign, and span 0.21 eV (12% of ωB97M-V's).", "of_which_eV": {"zero-point": -0.25, "spin–orbit": 0.01}}, {"dissociative ionisation": "e⁻ + PtHMe3 → PtHMe2⁺ + CH3 + 2 e⁻", "eV": {"ωB97M-V": 8.72, "PBE0-D3(BJ)": 8.66, "r²SCAN-D4": 8.57, "B2GP-PLYP-D3(BJ)": 8.66, "CCSD(T)": 8.72}, "agreement": "They agree on its sign, and span 0.15 eV (2% of ωB97M-V's).", "of_which_eV": {"zero-point": -0.15, "spin–orbit": 0.02}, "dissociation_energy_of_PtHMe3⁺_into_these_in_ωB97M-V_eV": 0.95}, {"dissociative ionisation": "e⁻ + PtHMe3 → PtHMe2 + CH3⁺ + 2 e⁻", "eV": {"ωB97M-V": 11.52, "PBE0-D3(BJ)": 11.76, "r²SCAN-D4": 11.82, "B2GP-PLYP-D3(BJ)": 11.65, "CCSD(T)": 11.69}, "agreement": "They agree on its sign, and span 0.30 eV (3% of ωB97M-V's).", "of_which_eV": {"zero-point": -0.21, "spin–orbit": 0.01}, "dissociation_energy_of_PtHMe3⁺_into_these_in_ωB97M-V_eV": 3.75}, {"dissociative attachment": "e⁻ + PtHMe3 → PtHMe2⁻ + CH3", "eV": {"ωB97M-V": -0.28, "PBE0-D3(BJ)": -0.17, "r²SCAN-D4": -0.16, "B2GP-PLYP-D3(BJ)": -0.18, "CCSD(T)": -0.3}, "agreement": "They agree on its sign, and span 0.14 eV (50% of ωB97M-V's).", "of_which_eV": {"zero-point": -0.33, "spin–orbit": 0.05}, "dissociation_energy_of_PtHMe3⁻_into_these_in_ωB97M-V_eV": 1.34}, {"dissociative attachment": "e⁻ + PtHMe3 → PtHMe2 + CH3⁻", "eV": {"ωB97M-V": 1.73, "PBE0-D3(BJ)": 1.84, "r²SCAN-D4": 1.8, "B2GP-PLYP-D3(BJ)": 1.92, "CCSD(T)": 1.83}, "agreement": "They agree on its sign, and span 0.19 eV (11% of ωB97M-V's).", "of_which_eV": {"zero-point": -0.28, "spin–orbit": 0.01}, "dissociation_energy_of_PtHMe3⁻_into_these_in_ωB97M-V_eV": 3.35}, {"ion pair": "e⁻ + PtHMe3 → PtHMe2⁺ + CH3⁻ + e⁻", "eV": {"ωB97M-V": 8.67, "PBE0-D3(BJ)": 8.73, "r²SCAN-D4": 8.7, "B2GP-PLYP-D3(BJ)": 8.7, "CCSD(T)": 8.67}, "agreement": "They agree on its sign, and span 0.06 eV (1% of ωB97M-V's).", "of_which_eV": {"zero-point": -0.18, "spin–orbit": 0.02}}]}], "notes": ["In ωB97M-V the lowest dissociative ionisation here is e⁻ + PtHMe3 → PtHMe2⁺ + CH3 + 2 e⁻, at 8.72 eV. It's the lowest in the other methods too.", "In ωB97M-V the lowest dissociative attachment here is e⁻ + PtHMe3 → PtHMe2⁻ + CH3, at -0.28 eV. It's the lowest in the other methods too."]}, "structures": [{"species": "PtHMe3", "spin": "singlet", "in_ωB97X-D3(BJ)": {"parts": [{"part": "Pt", "count": 1, "Hirshfeld_charge_e": 0.46}, {"part": "H", "count": 1, "distances_Å": {"Pt–H": 1.639}, "Hirshfeld_charge_e": -0.17}, {"part": "Me", "count": 2, "distances_Å": {"Pt–C": 1.992}, "Hirshfeld_charge_e": -0.01}, {"part": "Me", "count": 1, "distances_Å": {"Pt–C": 2.109}, "Hirshfeld_charge_e": -0.28}], "angles_degrees": {"C–Pt–C": [95, 98], "C–Pt–H": [87, 177]}, "zero_point_energy_eV": 3.193, "atoms_Å": "Pt 0.000 0.000 0.000; H -0.875 -0.294 -1.354; C -1.074 -1.426 0.883; H -0.979 -1.337 1.974; H -2.124 -1.387 0.567; H -0.620 -2.370 0.531; C -1.227 1.534 0.332; H -1.143 1.852 1.380; H -2.262 1.280 0.071; H -0.862 2.329 -0.343; C 1.211 0.372 1.687; H 0.630 0.515 2.616; H 1.829 1.282 1.553; H 1.915 -0.462 1.876"}}, {"species": "PtHMe3⁺", "spin": "doublet", "⟨S²⟩_in_ωB97M-V": 0.76, "starts_relaxed": {"by the learned potential": 26, "by DFT": 3}, "in_ωB97X-D3(BJ)": {"parts": [{"part": "Pt", "count": 1, "Hirshfeld_charge_e": 0.62, "Hirshfeld_spin": 0.3}, {"part": "H", "count": 1, "distances_Å": {"Pt–H": 1.51}, "Hirshfeld_charge_e": 0.07, "Hirshfeld_spin": 0.0}, {"part": "Me", "count": 1, "distances_Å": {"Pt–C": 2.029}, "Hirshfeld_charge_e": 0.1, "Hirshfeld_spin": 0.14}, {"part": "Me", "count": 1, "distances_Å": {"Pt–C": 2.015}, "Hirshfeld_charge_e": 0.12, "Hirshfeld_spin": 0.09}, {"part": "Me", "count": 1, "distances_Å": {"Pt–C": 2.138}, "Hirshfeld_charge_e": 0.1, "Hirshfeld_spin": 0.47}], "angles_degrees": {"C–Pt–C": [92, 129, 137], "C–Pt–H": [91, 100]}, "zero_point_energy_eV": 3.133, "atoms_Å": "Pt 0.000 0.000 0.000; H 0.314 -0.099 -1.473; C -1.221 -1.616 -0.127; H -1.811 -1.625 0.804; H -1.868 -1.577 -1.014; H -0.534 -2.476 -0.181; C -1.533 1.255 -0.366; H -2.070 1.345 0.593; H -2.191 0.881 -1.161; H -1.057 2.203 -0.659; C 1.941 0.447 0.778; H 1.831 0.604 1.862; H 2.239 1.347 0.219; H 2.528 -0.445 0.511"}}, {"species": "PtHMe3⁻", "spin": "doublet", "⟨S²⟩_in_ωB97M-V": 0.75, "spins_relaxed": ["doublet", "quartet"], "starts_relaxed": {"by the learned potential": 22, "by DFT": 4}, "in_ωB97X-D3(BJ)": {"parts": [{"part": "Pt", "count": 1, "Hirshfeld_charge_e": 0.19, "Hirshfeld_spin": 0.62}, {"part": "H", "count": 1, "distances_Å": {"Pt–H": 1.601}, "Hirshfeld_charge_e": -0.12, "Hirshfeld_spin": 0.14}, {"part": "Me", "count": 1, "distances_Å": {"Pt–C": 2.076}, "Hirshfeld_charge_e": -0.25, "Hirshfeld_spin": 0.2}, {"part": "Me", "count": 2, "distances_Å": {"Pt–C": 2.119}, "Hirshfeld_charge_e": -0.41, "Hirshfeld_spin": 0.02}], "angles_degrees": {"C–Pt–C": [90, 178], "C–Pt–H": [90, 140]}, "zero_point_energy_eV": 3.069, "atoms_Å": "Pt 0.000 0.000 0.000; H 0.418 0.304 -1.515; C -0.849 -1.520 1.132; H -0.875 -1.103 2.161; H -1.882 -1.752 0.823; H -0.234 -2.435 1.141; C -1.923 0.819 -0.348; H -2.526 0.862 0.584; H -2.502 0.205 -1.068; H -1.900 1.848 -0.762; C 1.930 -0.780 0.395; H 2.057 -1.040 1.468; H 2.754 -0.083 0.135; H 2.117 -1.712 -0.177"}}], "run_times": ["ωB97X-D3(BJ) relaxations of a neutral species, with its vibrations, and its single points in four functionals and with spin–orbit coupling, and its ions at that structure, its Hartree–Fock orbitals and its dipole in small fields, in PySCF, 2 runs (13 to 14 atoms): 453 to 1,251 s each on 8 vCPUs (AMD EPYC, Intel Xeon).", "CCSD(T) in a quadruple-zeta basis, in PySCF, 18 runs (10 to 14 atoms): 102 to 1,950 s each on 16 vCPUs (AMD EPYC, Intel Xeon).", "search over the ions' shapes, conformers and spins, with the learned potential OrbMol-v2, 4 runs (4 to 14 atoms): 24 to 63 s each on 4 vCPUs (AMD EPYC).", "ωB97X-D3(BJ) relaxations of a cation, with its vibrations, and its single points in four functionals and with spin–orbit coupling, in PySCF, 2 runs (13 to 14 atoms): 232 to 516 s each on 8 vCPUs (AMD EPYC).", "ωB97X-D3(BJ) relaxations of an anion, with its vibrations, and its single points in four functionals and with spin–orbit coupling, in PySCF, 2 runs (13 to 14 atoms): 306 to 500 s each on 8 vCPUs (AMD EPYC).", "ωB97X-D3(BJ) relaxations of a neutral species, with its vibrations, and its single points in four functionals and with spin–orbit coupling, and its ions at that structure, its Hartree–Fock orbitals and its dipole in small fields, in PySCF, 3 runs (1 to 10 atoms): 6 to 672 s each on 4 vCPUs (AMD EPYC).", "CCSD(T) in a quadruple-zeta basis, in PySCF, 6 runs (1 to 4 atoms): 4 to 14 s each on 4 vCPUs (AMD EPYC).", "ωB97X-D3(BJ) relaxations of a cation, with its vibrations, and its single points in four functionals and with spin–orbit coupling, in PySCF, 3 runs (1 to 10 atoms): 4 to 335 s each on 4 vCPUs (AMD EPYC).", "ωB97X-D3(BJ) relaxations of an anion, with its vibrations, and its single points in four functionals and with spin–orbit coupling, in PySCF, 3 runs (1 to 10 atoms): 4 to 701 s each on 4 vCPUs (AMD EPYC).", "search over shapes, conformers and spins, with the learned potential OrbMol-v2 (10 atoms): 20 s on 4 vCPUs (AMD EPYC)."]}